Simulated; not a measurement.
{"formula": "SrAg0.733Cu0.267SF", "space_group": "P4/nmm", "property": "random alloy", "of": {"alloy": "SrAg1-xCuxSF", "x": 0.267}, "method": {"name": "r²SCAN on a special quasirandom cell of 120 atoms, at 0 K and without the entropy of mixing; the gap is HSE06's without spin–orbit coupling, self-consistent on one k-point, plus what a dense mesh adds in the end members, and with degenerate band edges averaged", "program": "The DFT code, and icet 4.0 for the arrangement", "known_error": "We have no test on such alloys, and in our tests on seven alloys with a gap and no moments, whose interaction parameters were between 0 and 0.25 eV, those lay 0.03 eV from measured or fitted values on average, usually above."}, "notes": ["The distances are means over each shared site's 8 nearest atoms in the structure that is given, and leave out any bond that the cell has formed since."], "caution": "Some of these results are doubtful; see the notes after them.", "structure": {"origin_choice": 2, "cell": {"a": 4.042, "c": 9.191}, "sites": [[{"Ag": 0.733, "Cu": 0.267}, "2a", 0.75, 0.25, 0], ["Sr", "2c", 0.25, 0.25, 0.345], ["S", "2c", 0.25, 0.25, 0.8073], ["F", "2b", 0.75, 0.25, 0.5]], "relaxed_in": "r²SCAN", "starting_structure": "one between the relaxed SrAgSF and SrCuSF, both begun in the structure of SrAgSF, which is a calculated one from the Materials Project"}, "values": {"band_gap_eV": null, "end_members_gaps_in_this_structure_eV": {"SrAgSF": 2.32, "SrCuSF": 2.87}, "mixing_energy_meV_per_atom": 1.6, "interaction_parameter_eV_per_shared_site": 0.034, "formation_energy_eV_per_atom": -2.277, "density_g_per_cm3": 5.19, "volume_Å3_per_atom": 18.77, "volume_above_vegards_law_percent": 2.7, "mean_lengths_of_the_given_structures_bonds_Å": {"Ag–Ag": 3.0, "Ag–Cu": 3.04, "Ag–S": 2.75, "Cu–Cu": 2.56, "Cu–S": 2.84}}, "ground_state": {"method": "r²SCAN", "program": "dft", "energy_above_hull_meV_per_atom": 2}, "notes_on_the_results": {"notes": ["The cell didn't keep the structure that is given, since its atoms moved up to 1.4 Å from their sites, so its values are those of a distorted form.", "Its gap in HSE06 has no value. Taken as they stand, this cell's levels give 2.93 eV, but that is 0.5 eV above the line between the end members' gaps, which may come from a distortion that they weren't free to make, or from so small a cell's lack of the clusters that would narrow it.", "By a learned potential, SrAgSF would distort in this structure and gain 4 meV per atom. Its energy and volume leave that out, while the alloy's cell was free to distort, so the mixing energy may be too low, and the departure from Vegard's law may be the distortion's.", "The structure is the supercell's average, in SrAgSF's symmetry, and the atoms lie up to 1.37 Å from its sites. A learned potential took the relaxation's first steps, and DFT finished it.", "The formation energy is relative to fcc Ag, fcc Cu, fcc Sr (ferromagnetic in r²SCAN, unlike the real metal; the moments lower that metal by about 8 meV per Sr atom), orthorhombic S₈ and F₂ molecules."]}, "run_times": {"this_property": ["r²SCAN single point, 2 runs (8 atoms): 8 s (64 k-points, spin-polarised) and 8 s (256 k-points) on 4 vCPUs (AMD EPYC).", "r²SCAN relaxation (8 atoms, 64 k-points, 5 steps): 11 s on 4 vCPUs (AMD EPYC).", "r²SCAN single point with band energies, 2 runs (8 atoms, 64 k-points): 7 s (bands at 3 k-points) and 12 s (bands at 63 k-points) on 4 vCPUs (AMD EPYC).", "The learned potential PET-MAD, first guess at the structure, which DFT may not use (8 atoms): 12 s on 4 vCPUs (AMD EPYC).", "r²SCAN single point, 5 runs (8 atoms): from 8 s (64 k-points, spin-polarised) to 13 s (120 k-points) on 4 vCPUs (AMD EPYC), summing to 52 s.", "r²SCAN relaxation, 2 runs (8 atoms): 10 s (75 k-points, 6 steps) and 11 s (64 k-points, 5 steps) on 4 vCPUs (AMD EPYC).", "r²SCAN relaxation (120 atoms, 2×2×2 k-mesh, 9 steps): 4.9 min on 16 vCPUs (AMD EPYC).", "r²SCAN single point with band energies, 4 runs (8 atoms): from 4 s (64 k-points, bands at 3 k-points) to 11 s (64 k-points, bands at 63 k-points) on 4 vCPUs, summing to 28 s.", "r²SCAN single point with band energies (120 atoms, 1 k-point, bands at 1 k-point): 30 s on 16 vCPUs (AMD EPYC).", "The learned potential PET-MAD, relaxations of the shaken end members, with the choice of their supercell (120 atoms): 4.1 min on 4 vCPUs (AMD EPYC).", "HSE06 single point with band energies, 4 runs (8 atoms, bands at 1 k-point): from 8 s (64 k-points) to 13 s (15 k-points) on 16 vCPUs, summing to 45 s.", "icet and the learned potential PET-MAD, search for a special quasirandom structure, and its relaxation to start DFT from (120 atoms): 4.7 min on 4 vCPUs (AMD EPYC).", "r²SCAN+SOC single point with band energies, 2 runs (8 atoms, 15 k-points, bands at 1 k-point): 12 to 14 s each on 4 vCPUs (AMD EPYC).", "HSE06 single point with unfolded bands (120 atoms, 1 k-point, bands at 1 k-point): 21 min on 32 vCPUs (AMD EPYC).", "Together these used 14 vCPU-hours.", "Its runs, timed or not, include those on its pure end members."]}}